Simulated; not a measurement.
{"formula": "Co2Al5", "space_group": "P6_3/mmc", "property": "sound speeds, the Debye temperature, and rough estimates of the thermal conductivity", "method": {"name": "Christoffel's equation for sound, starting from the crystal as relaxed in AM05", "program": "VASP 6.6.1", "run_in": "AM05", "by_quantity": ["Debye temperature, longitudinal speed of sound, transverse speed of sound: AM05, from the elastic constants"], "in_general": "The elastic constants, from strained cells in the ground state's own method, give the speeds and the Debye temperature. Cahill's model gives the conductivity of a glass, and Slack's formula a rough one for the crystal, with no scattering calculated and the anharmonicity guessed from Poisson's ratio. In our test on 51 measured crystals, with r²SCAN's elastic constants, Slack's was typically off by a factor of 2.6, either way. The ground state's own program gives the stresses. Our own scripts fit the elastic constants to them, and apply the published formulas."}, "values": {"longitudinal_sound_speed_of_a_polycrystal_in_km/s": 7.65, "shear_sound_speed_of_a_polycrystal_in_km/s": 4.54, "Debye_mean_of_the_sound_speeds_in_km/s": 5.01, "highest_sound_speed_in_any_direction_in_km/s": 7.94, "lowest_sound_speed_in_any_direction_in_km/s": 4.17, "acoustic_impedance_of_a_polycrystal_in_MRayl": 34.1, "Debye_temperature_from_the_elastic_constants_in_K": 628, "least_lattice_thermal_conductivity_at_300_K_by_Cahill's_model_in_W/(m_K)": 1.29, "lattice_thermal_conductivity_at_300_K_by_Slack's_formula_in_W/(m_K)": null}, "structure": {"cell": {"a": 7.602, "c": 7.519}, "sites": [["Co", "2c", "1/3", "2/3", 0.25], ["Co", "6h", 0.8738, 0.7476, 0.25], ["Al", "2a", 0, 0, 0], ["Al", "6h", 0.5329, 0.0658, 0.25], ["Al", "12k", 0.1945, 0.389, 0.0602]], "relaxed_in": "AM05", "starting_structure": "a measured one from the Crystallography Open Database"}, "notes_on_the_results": {"notes": ["Sound, from the elastic constants by VASP's AM05: in a polycrystal 7.65 km/s lengthwise and 4.54 in shear, from a bulk modulus of 138 GPa, a shear modulus of 91.8 GPa and a density of 4.46 g/cm³. Its acoustic impedance is 34.1 MRayl.", "The three waves' speeds in km/s are 7.43, 4.82 and 4.17 along a; 7.94, 4.82 and 4.82 along c. Over all directions they range from 4.17 to 7.94.", "Debye temperature: 628 K, from a mean speed of 5.01 km/s, which is over the single crystal's directions and weights the slowest waves most.", "Cahill's model gives 1.29 W/(m K) at 300 K for the conductivity that its lattice would have as a glass, which is roughly the least that it could have.", "In AM05 it is a metal, whose electrons carry and scatter heat, so Slack's estimate is left out."]}, "run_times": {"this_calculation": ["The learned potential PET-OMat, finite-difference Hessian to precondition DFT's relaxation, 4 runs (28 atoms): 10 to 12 s each on 4 vCPUs (Intel Xeon), summing to 43 s.", "VASP, AM05 relaxation in a fixed cell for the elastic constants, 4 runs (28 atoms, 8×8×8 k-mesh): from 12 min (3 steps) to 2.4 h (12 steps) on 32 vCPUs (AMD EPYC), summing to 3.4 h.", "Together these used 110 vCPU-hours."]}}